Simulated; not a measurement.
{"formula": "Pt2AsTe", "space_group": "R3m", "property": "optical response and colour of a metal", "method": {"name": "r²SCAN+rVV10", "program": "dft", "known_error": "In our tests on 21 metals, its reflectance near 633 nm missed the measured one by 4 percentage points in the median, but by 19 to 28 in copper, TiN and AuAl₂, and in an earlier test by 38 in VN."}, "notes": ["The spectrum is that of independent particles, without local fields or spin–orbit coupling. The free electrons' damping isn't calculated, but taken as 0.1 eV. The transitions between bands are smeared by 0.1 eV, and their lifetimes, which would smooth peaks and dips, are left out.", "A reflectance is a flat surface's at normal incidence, and the colour is that of its mirror reflection in daylight. They and ε are means over polarisations. The film is free-standing and has that mean ε, and the sunlight is AM1.5G. The sphere is far smaller than the wavelength, and a value for a range is a mean over photon energy.", "Local fields would change ε most for light polarised perpendicular to its layers.", "The lowest plasmon is taken as the first energy at which ε₁ rises through zero with an ε₂ under 2, or under 5 if that zero is sharp. The strongest peak of energy loss can lie far higher. Over 8 eV ε₁ often grazes zero, so the plasmon can be many eV wide, and another zero could have counted. Its energy hasn't been tested against measurement."], "values": {"unscreened_plasma_energy_of_free_electrons_eV": 5.99, "least_unscreened_plasma_energy_over_polarisations_eV": 4.38, "polarisation_of_plasmon_and_onset": "across c", "lowest_plasmon_eV": 16.01, "interband_onset_eV": null, "reflectance_percent": {"450 nm": 57, "550 nm": 63, "633 nm": 67, "650 nm": 67}, "permittivity_at_633_nm": {"ε1": -13, "ε2": 20}, "interband_ε2": {"0.5 eV": 36, "0.75 eV": 41, "1 eV": 43, "1.25 eV": 44, "1.5 eV": 35, "2 eV": 19, "3 eV": 11, "5 eV": 6.2}, "plasmonic_quality_−ε1/ε2_at_633_nm": 0.64, "colour_CIELAB": {"L*": 83, "a*": 1, "b*": 6, "C*": 6}, "sunlight_absorbed_by_an_opaque_piece_percent": 33, "daylight_through_a_10_nm_film_percent": 25, "width_of_hyperbolic_range_eV": 0.0, "absorption_of_a_small_sphere_in_water_um2_per_um3": {"400 to 700 nm": 17, "700 to 1350 nm": 3.6}, "mean_interband_ε2_from_800_to_2500_nm": 40}, "structure": {"cell": {"a": 3.852, "c": 19.552}, "sites": [["Pt", "3a", 0, 0, 0], ["Pt", "3a", 0, 0, 0.2526], ["As", "3a", 0, 0, 0.5382], ["Te", "3a", 0, 0, 0.7355]], "relaxed_in": "r²SCAN+rVV10", "starting_structure": "a calculated one from the Alexandria database"}, "ground_state": {"method": "r²SCAN+rVV10", "program": "dft", "energy_above_hull_meV_per_atom": 112, "magnetic_order": "none"}, "notes_on_the_results": {"notes": ["The free electrons' plasma energy is 5.99 eV (6.6 across c and 4.4 along c). The plasmon is given for light polarised across c, where the crystal conducts best. With the transitions between bands, the lowest plasmon lies at 16.01 eV, where that polarisation's ε₁ rises through zero and ε₂, with the free electrons' part, is 1.3.", "Up to 8 eV, the mean ε₂ of the transitions between bands has a local peak of 47 at 1.1 eV. For light polarised across c, the ε₂ of the transitions between bands is already over 1 at 0.3 eV, the lowest energy that is looked at, so no onset is given. A clear window, in which it stays under 1 just above the plasmon, is looked for only where the plasmon lies under 5 eV.", "At 633 nm, by axis, ε is −17 + 22i across c and −3.6 + 16i along c. Depending on the polarisation, it reflects 73% across c and 55% along c, a contrast of 17 points by the unrounded values.", "The absorption of a small sphere of it in water has no strong, clear peak between 0.5 and 5 eV, but rises to 84 μm² per μm³ by 5 eV. The sphere's plasmon needs ε₁ near −3.5 and a small ε₂.", "From 3.66 eV to 4.46 eV, ε₁ is negative for one polarisation and positive for another, and that is the widest of several such stretches. But to count as hyperbolic it has to be larger in size than ε₂ in both, and no such range is 0.05 eV wide. Within that stretch it comes nearest at 4.00 eV, where ε is −3.1 + 7.8i across c and 1.3 + 8.9i along c."]}, "run_times": {"this_property": ["r²SCAN+rVV10 single point with independent-particle optics (4 atoms, 864 k-points, 70 bands, k·p interpolation between the k-points): 90 s on 4 vCPUs (Intel Xeon)."]}}